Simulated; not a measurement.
{"formula": "Zr2Pd4Pt3", "space_group": "C2/m", "property": "relaxed structure and formation energy", "method": {"name": "r²SCAN", "program": "our DFT code", "known_error": "On alloys and other crystals with few anions or none in our tests, it missed measured formation enthalpies by 0.05 eV per atom and volumes by 1.5% on average. Its competing phases and elements may have used any of our builds. Put on one zero, their energies agreed within 0.13 meV per atom in nine of ten, but about one magnetic run in fifty ended in another state."}, "notes": ["A learned potential took the relaxation's first steps, and DFT finished it. No distortion of lower symmetry was looked for, except any that an order of spins or orbitals brings, so the crystal may be unstable against one.", "The values with spin–orbit coupling rest on a further run, with no atom moved. All the others leave it out. In our tests on six compounds, our DFT code and VASP differed by 0.01 eV per atom on average in the coupling's effect on the formation energy.", "The hull is built from a list of measured and predicted phases of these elements, in the same method. Most of those were relaxed by a learned potential and then loosely by DFT, which in a few left the potential's cell as it was.", "In our tests the cohesive energies of 22 transition metals missed by 0.4 eV per atom on average, and a compound carries its elements' errors in proportion.", "The states at the Fermi level are averaged over about 0.1 eV.", "A label such as Pd1 counts that element's sites, in the structure's order.", "The formation energy is relative to ω-Zr (lower in r²SCAN than its usual form), fcc Pd (ferromagnetic in r²SCAN, unlike the real metal; the moments lower that metal by about 10 meV per Pd atom) and fcc Pt.", "Our list of phases has no other structure of this formula, so none was compared."], "values": {"formation_energy_eV_per_atom": -0.81, "energy_above_hull_meV_per_atom": 86, "cohesive_energy_eV_per_atom": 5.79, "band_gap_eV": 0.0, "states_at_fermi_level_per_eV_per_atom": 0.51, "unenhanced_sommerfeld_coefficient_mJ_per_K2_per_mol_of_atoms": 1.21, "density_g_per_cm3": 13.63, "volume_Å3_per_atom": 16.16, "magnetic_order": "none", "formation_energy_with_spin_orbit_eV_per_atom": -0.792, "band_gap_with_spin_orbit_eV": 0.0, "states_at_fermi_level_with_spin_orbit_per_eV_per_atom": 0.57, "dimensions_of_bonding": 3, "is_polar": false, "nearest_neighbours_Å": {"Pd–Pd": 2.79, "Pt–Pt": 2.79, "Zr–Pt": 2.8, "Pd–Pt": 2.81}, "neighbours": {"Zr": "5 Pt (3 at 2.80 and 2 at 2.84 Å) and 7 Pd at 2.81 to 2.89 Å [cuboctahedron]", "Pd1": "6 Pt at 2.81 to 2.90 Å, 3 Pd (2 at 2.82 and 1 at 2.83 Å) and 3 Zr (1 at 2.82 and 2 at 2.86 Å) [cuboctahedron]", "Pd2": "4 Pd (2 at 2.79 and 2 at 2.82 Å), 4 Zr (1 at 2.81, 1 at 2.87 and 2 at 2.89 Å) and 4 Pt (2 at 2.84, 1 at 2.86 and 1 at 2.87 Å) [cuboctahedron]", "Pt1": "8 Pd (2 at 2.82, 4 at 2.84 and 2 at 2.87 Å) and 4 Zr at 2.84 Å [cuboctahedron]", "Pt2": "3 Pt (1 at 2.79 and 2 at 2.90 Å), 3 Zr at 2.80 Å and 6 Pd at 2.81 to 2.90 Å [cuboctahedron]"}, "lowest_mixture_of_other_formulas": [{"formula": "ZrPdPt2", "space_group": "P4/mmm", "share_of_atoms": 0.667, "formation_energy_eV_per_atom": -1.035, "structure_is_from": "OQMD"}, {"formula": "ZrPd5", "space_group": "Cmmm", "share_of_atoms": 0.333, "formation_energy_eV_per_atom": -0.617, "structure_is_by_analogy": true}], "energy_above_that_mixture_meV_per_atom": 86}, "structure": {"cell": {"a": 9.11, "b": 4.012, "c": 8.467, "beta": 110}, "sites": [["Zr", "4i", 0.3306, 0, 0.7735], ["Pd", "4i", 0.0013, 0, 0.6675], ["Pd", "4i", 0.3348, 0, 0.107], ["Pt", "2a", 0, 0, 0], ["Pt", "4i", 0.337, 0, 0.4456]], "relaxed_in": "r²SCAN", "before_relaxation": {"source": "a calculated one from the Alexandria database", "space_group": "C2/m", "cell": {"a": 9.158, "b": 4.047, "c": 8.539, "beta": 109.73}, "sites": [["Zr", "4i", 0.3307, 0, 0.7736], ["Pd", "4i", 0.0007, 0, 0.6672], ["Pd", "4i", 0.3346, 0, 0.1072], ["Pt", "2a", 0, 0, 0], ["Pt", "4i", 0.3369, 0, 0.4454]]}}, "notes_on_the_results": {"notes": ["No lower state came from starting with parallel or opposed spins."]}, "run_times": {"relaxation_and_ground_state": ["The learned potential PET-MAD, first guess at the structure, which DFT may not use (9 atoms): 12 s on 4 vCPUs (AMD EPYC).", "Our DFT code, r²SCAN single point, 5 runs (9 atoms): from 14 s (72 k-points, spin-polarised) to 15 s (288 k-points, light settings) on 4 vCPUs (Intel Xeon), summing to 72 s.", "Our DFT code, r²SCAN single point, 9 runs: from 6 s (9 atoms, 675 k-points) to 27 s (18 atoms, 120 k-points, spin-polarised, light settings) on 16 vCPUs, summing to 2.1 min.", "Our DFT code, r²SCAN relaxation (9 atoms, 240 k-points, 5 steps): 14 s on 16 vCPUs (Intel Xeon).", "Our DFT code, r²SCAN single point with band energies (9 atoms, 320 k-points, bands at 432 k-points): 12 s on 16 vCPUs (AMD EPYC).", "Our DFT code, r²SCAN single point with density of states (9 atoms, 144 k-points, 1,152-point k-mesh for the density of states): 14 s on 16 vCPUs (Intel Xeon).", "Our DFT code, r²SCAN+SOC single point with density of states (9 atoms, 144 k-points, 1,152-point k-mesh for the density of states): 27 s on 16 vCPUs (AMD EPYC).", "Together these used 57 vCPU-minutes."]}}